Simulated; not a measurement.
{"film": "amorphous TiSi₂O₆", "guest": "V", "charge": "+2", "method": "Plane-wave PAW DFT in our DFT code, at Γ, in fixed periodic cells with one added atom of the guest. Many starts were proposed by a learned potential, and r²SCAN found every structure here, with a cutoff of 330 eV, coarse grids and a held total spin. Energies are single points at those structures, with a free spin and the program's search for lower electronic states, in r²SCAN, r²SCAN+rVV10 and PBEsol at 570 eV, and in HSE06 and DD-PBE0 at 510 eV. (The cutoffs are smooth, and the program's warnings quote their upper ends, 10% higher.) Another method may prefer another site, spin or path than r²SCAN's. DD-PBE0 is PBE0 with 1/ε∞ of exact exchange, here 0.37. A full shell with a wide gap was tested for a magnetic state only in r²SCAN. There is no spin–orbit coupling, and no thermal or zero-point term. A cell's highest filled and lowest empty Kohn–Sham levels are given where they lie at the guest, shifted for its images, which can put them outside the gap.", "cells": "The film is modelled by 5 periodic cells, with no surface, which were chosen from 8 for a low energy and a wide gap. They were quenched from the melt, with springs to keep hot anions from pairing: 3 by the learned potential NEP89, under 1 GPa, at a median of about 10 K/ps and 2 by the learned potential PET-MAD-S 1.6 at a median of about 300 K/ps. The learned potential PET-MAD-S 1.6 then annealed each briefly and kept whichever of 210 or more local disturbances lowered it, and r²SCAN+rVV10 relaxed it to zero stress. This record uses 2 of them.", "check_against_measurements": "This film and charge haven't been checked. In the method's main check, which it missed, singly charged ions' barriers in SiO₂ and As₂Se₃ were about a quarter too low. Six looser comparisons were from 56% too low to 31% too high, and four disputed or doubtful measurements were missed by factors of 2 to 9.", "known_errors": "Cells' barriers scatter by a median 21% of their mean. A missed chain leaves a barrier too high, and a missed site too low. Searched twice as hard from another seed, 11 barriers under 2.8 eV moved by a mean of 7% (37% at worst). Higher ones are usually too high: 11 moved by a mean of 12% (39% at worst), mostly downwards. The RPA, at r²SCAN's structures, differed from 113 full shells' barriers by a mean of 4%, and VASP's r²SCAN from 14 barriers by 1%. In cells four times as large, 9 barriers at charge +1 moved by a mean of 1.4%, and 3 other saddles weren't found again. Real films have rarer and deeper traps, and other defects, than a few small cells do.", "film_alone": {"atoms_in_a_cell": {"O": 72, "Si": 24, "Ti": 12}, "density_g_per_cm3": 2.47, "r²SCAN_permittivity_at_Γ_as_a_median_of_three_cells": {"static": 5.7, "optical": 2.7}, "gap_at_Γ_eV": {"r²SCAN": 3.78, "r²SCAN+rVV10": 3.78, "PBEsol": 3.38, "HSE06": 5.08, "DD-PBE0": 7.1}}, "definitions": "A cell's barrier is the highest top on the lowest chain of hops found that takes the guest from its lowest site to a site at least 10 Å away, and counts from the lowest site. The search, in r²SCAN, pulled the guest from the low sites in many directions, ran elastic bands between some of them, converged the saddles that mattered, and relaxed to both sides of each. The other methods were run only at the first site and r²SCAN's one or two highest tops, so they can miss their own highest. It's that atom's own barrier, with no field and no other defect. The charge is the whole cell's, and the barrier has no correction for its images. The film's strain energy is that of its atoms as they stand, with the guest taken away, over the untouched film. Its lasting change compares the last site with the first, each emptied and relaxed. Two of the film's atoms count as bonded up to 0.33 Å over their covalent radii's sum, unless both are Si, Ge, B or P and they share two or more N, O or C neighbours. A bond is listed as broken or made only if their distance also changes by over 0.5 Å, and a metal's contacts with metals, Si or Ge aren't listed.", "this_charge's_mean_energy_over_the_stablest_at_mid-gap_eV": {"r²SCAN": 0.0, "HSE06": 0.08}, "mean_barrier_eV": {"r²SCAN": 1.93, "r²SCAN+rVV10": 1.95, "PBEsol": 2.11, "HSE06": 1.65, "DD-PBE0": 1.56}, "methods_spread_percent_of_r²SCAN's": 28, "methods_agree_on_the_cells'_order": true, "rates": {"about": "log₁₀ of the rate a second of such a move, from each method's mean barrier, with an assumed prefactor of 10¹³ a second, no field, and the film and the charge unchanged. An error of 0.2 eV is 1.5 powers of ten at 400 °C.", "100 °C": {"r²SCAN": -13.1, "r²SCAN+rVV10": -13.3, "PBEsol": -15.5, "HSE06": -9.3, "DD-PBE0": -8.1, "r²SCAN's_slowest_and_fastest_cells": [-16.9, -9.2]}, "400 °C": {"r²SCAN": -1.4, "r²SCAN+rVV10": -1.6, "PBEsol": -2.8, "HSE06": 0.6, "DD-PBE0": 1.3, "r²SCAN's_slowest_and_fastest_cells": [-3.6, 0.7]}}, "by_cell": {"cell 1": {"search": "8 paths that a learned potential proposed, 232 pulls (3 of them drawing together atoms of the film that had lost a bond) and 5 bands met 142 sites and 29 converged saddles, in 8,033 force calls, of which the last 3,711 gained little or nothing.", "barrier_eV": {"r²SCAN": 2.21, "r²SCAN+rVV10": 2.24, "PBEsol": 2.46, "HSE06": 1.78, "DD-PBE0": 1.65}, "r²SCAN": {"lowest_site": {"film's_bonds_changed": {"broken": {"Si–O": 1, "Ti–O": 3}, "made": {"Ti–O": 3}}, "neighbours_Å": "O 1.94, O 1.97, O 2.02, O 2.06, O 2.09, O 2.16", "guest's_Bader_charge_e": 1.81, "cell's_moment_μB": 3.0, "guest's_Hirshfeld_moment_μB": 2.08, "highest_filled_level": {"over_the_film's_valence_edge_eV": 1.53, "share_on_the_guest": 0.7}, "film's_strain_energy_eV": 3.91, "atoms_within_3.6_Å_of_the_guest_xyz": "O -1.92 -0.27 0.04; O 0.16 -0.68 1.84; O -0.01 0.73 -1.88; O 0.25 -1.98 -0.51; O -0.01 1.99 0.64; O 2.16 0.02 0.01; Ti 1.93 -1.84 0.30; Ti -0.17 2.59 -1.21; Ti -0.16 0.20 3.28; Ti -3.10 0.15 1.19; Si 0.72 2.79 1.84; Ti -0.97 -2.91 -1.54; O -1.95 2.65 -1.25; Si 3.37 0.75 -0.86"}, "highest_top": {"distance_from_the_lowest_site_Å": 5.6, "film's_bonds_changed_since_then": {"broken": {"Ti–O": 3}, "made": {"Si–O": 1, "Ti–O": 3}}, "neighbours_Å": "O 2.04, O 2.08, O 2.11, O 2.21, O 2.71", "guest's_Bader_charge_e": 1.55, "cell's_moment_μB": 3.0, "guest's_Hirshfeld_moment_μB": 2.72, "highest_filled_level": {"over_the_film's_valence_edge_eV": 0.57, "share_on_the_guest": 0.84}, "lowest_empty_level": {"over_the_film's_valence_edge_eV": 2.27, "share_on_the_guest": 0.49}, "film's_strain_energy_eV": 2.18, "atoms_within_3.6_Å_of_the_guest_xyz": "O -1.01 1.13 -1.37; O -0.02 -1.22 1.68; O 1.71 0.46 1.15; O -0.38 -1.21 -1.81; O -2.40 -0.47 1.15; Si 1.55 -0.91 2.08; Si -1.63 -0.20 -2.24; Si -1.54 -1.04 2.38; O -2.97 -0.60 -1.52; Si -2.08 2.43 -1.24; O 2.45 -2.09 1.51; Si 0.53 -2.30 -2.68"}, "hops": [{"top_eV": 1.76, "neighbours_at_the_top_Å": "O 1.85, O 1.91, O 2.04, O 2.12, O 2.73", "next_site_eV": 1.11, "neighbours_there_Å": "O 1.94, O 2.00, O 2.04, O 2.13, O 2.28, O 2.34", "guest_moves_Å": 2.7, "film's_largest_move_Å": 0.8}, {"top_eV": 1.51, "neighbours_at_the_top_Å": "O 2.03, O 2.03, O 2.06, O 2.15, O 2.31, O 2.37", "next_site_eV": 0.39, "neighbours_there_Å": "O 2.03, O 2.04, O 2.06, O 2.17, O 2.29, O 2.35", "guest_moves_Å": 0.1, "film's_largest_move_Å": 1.5, "lesser_sites_passed": 1}, {"top_eV": 1.53, "neighbours_at_the_top_Å": "O 1.93, O 1.99, O 2.11", "next_site_eV": 0.7, "neighbours_there_Å": "O 2.00, O 2.11, O 2.15, O 2.15, O 2.16, O 2.20", "guest_moves_Å": 2.4, "film's_largest_move_Å": 1.3, "lesser_sites_passed": 2}, {"top_eV": 2.05, "neighbours_at_the_top_Å": "O 1.91, O 2.02, O 2.05, O 2.07, O 2.25", "next_site_eV": 0.85, "neighbours_there_Å": "O 2.00, O 2.06, O 2.10, O 2.31, O 2.42", "guest_moves_Å": 3.4, "film's_largest_move_Å": 1.1, "lesser_sites_passed": 3}, {"top_eV": 2.21, "neighbours_at_the_top_Å": "O 2.04, O 2.08, O 2.11, O 2.21, O 2.71", "next_site_eV": 1.13, "neighbours_there_Å": "O 2.14, O 2.15, O 2.15, O 2.27, O 2.35, O 2.65", "guest_moves_Å": 4.5, "film's_largest_move_Å": 0.8, "lesser_sites_passed": 3}, {"top_eV": 2.07, "neighbours_at_the_top_Å": "O 2.02, O 2.03, O 2.25, O 2.26, O 2.30, O 2.54", "next_site_eV": 0.45, "neighbours_there_Å": "O 2.01, O 2.05, O 2.07, O 2.20, O 2.38, O 2.43", "guest_moves_Å": 3.1, "film's_largest_move_Å": 0.9, "lesser_sites_passed": 4}], "film's_bonds_changed_at_the_end": {"broken": {"Ti–O": 3}, "made": {"Si–O": 1, "Ti–O": 3}}, "lasting_change_in_the_film_eV": -1.41}}, "cell 2": {"search": "162 pulls and 13 bands met 84 sites and 10 converged saddles, in 4,749 force calls, of which the last 3,815 gained little or nothing.", "barrier_eV": {"r²SCAN": 1.65, "r²SCAN+rVV10": 1.66, "PBEsol": 1.76, "HSE06": 1.52, "DD-PBE0": 1.48}, "r²SCAN": {"lowest_site": {"film's_bonds_changed": "none", "neighbours_Å": "O 2.01, O 2.13, O 2.13, O 2.14, O 2.27, O 2.38", "guest's_Bader_charge_e": 1.58, "cell's_moment_μB": 3.0, "guest's_Hirshfeld_moment_μB": 2.6, "highest_filled_level": {"over_the_film's_valence_edge_eV": 1.53, "share_on_the_guest": 0.82}, "film's_strain_energy_eV": 2.4, "atoms_within_3.6_Å_of_the_guest_xyz": "O -1.56 -0.60 1.11; O 1.62 1.17 -0.72; O -0.45 1.68 1.23; O -0.85 1.29 -1.48; O 1.87 -0.45 1.19; O 0.96 -1.30 -1.74; Si 0.67 1.71 -1.98; Si 2.51 0.99 0.67; Ti -2.22 1.17 1.75; O 1.63 -2.86 0.32; Si 0.61 2.88 1.57; Si 2.10 -2.06 1.66; Si 2.10 -2.37 -1.15; O 2.05 2.15 1.68; O -3.08 1.63 0.29; O 1.03 0.85 -3.28; Si -2.43 -1.49 2.16"}, "highest_top": {"distance_from_the_lowest_site_Å": 8.3, "film's_bonds_changed_since_then": "none", "neighbours_Å": "O 1.99, O 2.06, O 2.07, O 2.56, O 2.77", "guest's_Bader_charge_e": 1.56, "cell's_moment_μB": 3.0, "guest's_Hirshfeld_moment_μB": 2.72, "highest_filled_level": {"over_the_film's_valence_edge_eV": 0.51, "share_on_the_guest": 0.84}, "lowest_empty_level": {"over_the_film's_valence_edge_eV": 2.45, "share_on_the_guest": 0.8}, "film's_strain_energy_eV": 2.13, "atoms_within_3.6_Å_of_the_guest_xyz": "O -0.89 1.38 1.12; O 0.34 -1.92 -0.69; O 1.21 0.14 -1.67; O -2.35 0.64 -0.79; O 1.31 0.94 2.25; Si 1.15 -1.48 -2.10; Si -2.46 1.56 0.58; Si -0.01 1.91 2.42; Si 0.20 -3.04 0.54; O -0.82 2.10 -2.21; O -1.17 -2.71 1.34; Ti 0.89 1.75 -2.68; Si -2.22 1.21 -2.33; O 1.43 -2.76 1.55; O -1.13 -0.93 3.16"}, "hops": [{"top_eV": 1.13, "neighbours_at_the_top_Å": "O 2.02, O 2.14, O 2.18, O 2.33, O 2.76", "next_site_eV": 0.18, "neighbours_there_Å": "O 2.04, O 2.07, O 2.14, O 2.14", "guest_moves_Å": 4.8, "film's_largest_move_Å": 1.1, "lesser_sites_passed": 4}, {"top_eV": 1.27, "neighbours_at_the_top_Å": "O 2.03, O 2.19, O 2.22, O 2.73", "next_site_eV": 0.8, "neighbours_there_Å": "O 2.09, O 2.12, O 2.15, O 2.40, O 2.57", "guest_moves_Å": 2.0, "film's_largest_move_Å": 0.5}, {"top_eV": 1.04, "top_is": "the highest point of a pull or a band, as no saddle converged", "neighbours_at_the_top_Å": "O 2.10, O 2.20, O 2.25, O 2.29, O 2.48", "next_site_eV": 0.35, "neighbours_there_Å": "O 2.10, O 2.11, O 2.12, O 2.16, O 2.27", "guest_moves_Å": 2.1, "film's_largest_move_Å": 0.9, "lesser_sites_passed": 2}, {"top_eV": 1.65, "neighbours_at_the_top_Å": "O 1.99, O 2.06, O 2.07, O 2.56, O 2.77", "next_site_eV": 1.18, "neighbours_there_Å": "O 2.10, O 2.16, O 2.19, O 2.22, O 2.38", "guest_moves_Å": 3.2, "film's_largest_move_Å": 0.4, "lesser_sites_passed": 1}], "film's_bonds_changed_at_the_end": "none", "lasting_change_in_the_film_eV": 0.0}}}, "doubts": ["Some of these results are doubtful; see the notes after them."], "notes_on_the_results": {"doubts": ["At the lowest site in cell 1, in PBEsol and DD-PBE0, much of the spin lies in the film, away from the guest.", "At the lowest site in cell 1, the state in DD-PBE0 has a moment of about 1 μB, but the structure was found with 3.", "At the lowest site in cell 1, the program questions the state or energy in DD-PBE0 (changed_orbitals)."]}, "run_times": ["further relaxations at one charge, in r²SCAN at the searches' cutoff, in our DFT code, 2 runs (109 atoms): 155 to 170 s each on one H100.", "a stretch of the search for hops, in r²SCAN at the searches' cutoff, in our DFT code, 3 runs (109 atoms): 831 to 1,478 s each on one H100.", "searches for saddles and their ends with a learned potential, and not DFT, 2 runs (109 atoms): 157 to 237 s each on one shared H100.", "saddles from proposed paths, in r²SCAN at the searches' cutoff, in our DFT code (109 atoms): 421 s on one H100.", "single points in r²SCAN, with the search for lower states, in our DFT code, 7 runs (108 to 109 atoms): 135 to 898 s each on 8 vCPUs (AMD EPYC 9755).", "single points in r²SCAN, then r²SCAN+rVV10, then PBEsol, with the search for lower states, in our DFT code, 5 runs (109 atoms): 303 to 419 s each on 8 vCPUs (AMD EPYC 9755).", "single points in HSE06, then DD-PBE0, with the search for lower states, in our DFT code, 5 runs (109 atoms): 29 to 113 s each on one H100.", "relaxations of the film with the guest taken out, in r²SCAN at the searches' cutoff, in our DFT code, 2 runs (108 atoms): 242 to 251 s each on 4 vCPUs (AMD EPYC 9755).", "bands that could complete a lower chain, in r²SCAN at the searches' cutoff, in our DFT code (109 atoms): 90 s on one H100."]}